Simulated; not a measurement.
{"formula": "Na2Be2Si3O9", "space_group": "Pnma", "property": "orbital make-up of the electronic states", "method": {"name": "r²SCAN, with Löwdin's projections of the states", "program": "our DFT code", "known_error": "In our tests on 61 crystals, our DFT code and VASP agreed within 0.05 eV on a centre and 1 point on a share nine times in ten, but another choice of orbitals often changes a share by 10 to 60% of itself, and typically moves a centre by 0.1 eV, or by 0.3 for an early metal's d and 0.7 for a metal's p."}, "notes": ["Our DFT code projects the states on free atoms' orbitals, made orthogonal by Löwdin's method, and our own script averages over energy, so counts and shares are approximate.", "A shell's centre is the mean energy of the middle 80% of its filled states, over all its element's atoms, and its marks are the means around their 10% and 90% points. Its count includes its share of the bonds, so a formally empty shell has one too.", "What a shell has below the lowest energy that is counted, as in the 2s bands of N, O and F, is left out, so its count can be short.", "Energies are from the valence-band top, and states are counted down to −12 eV. A shell may have gaps between its marks, so its centre is a mean and needn't be a level. Weight in a distant band can pull a mark far out, and the centre too.", "The shares of the highest filled and the lowest empty state are means over any states that are degenerate with them. Those within 0.3 eV can differ, since a flatter band nearby can outweigh that state.", "The remaining notes are on the crystal's structure and ground state.", "The gap in r²SCAN is typically 20 to 30% too narrow, by our tests."], "caution": "Some of these results are doubtful; see the notes after them.", "values": {"filled_shells": {"Si 3p": {"electrons_per_atom": 0.9, "centre_eV": -4.54, "lower_mark_eV": -6.6, "upper_mark_eV": -1.9}, "O 2p": {"electrons_per_atom": 5.2, "centre_eV": -2.77, "lower_mark_eV": -6.1, "upper_mark_eV": -0.7}}, "shares_within_0.3_eV_of_the_valence_band_top_percent": {"O 2p": 98, "the rest": 2}, "shares_within_0.3_eV_of_the_conduction_band_bottom_percent": {"O 2p": 2, "Si 3p": 1, "the rest": 97}, "shares_of_the_highest_filled_state_percent": {"O 2p": 98, "the rest": 2}, "shares_of_the_lowest_empty_state_percent": {"O 2p": 1, "the rest": 99}}, "structure": {"cell": {"a": 11.758, "b": 9.42, "c": 6.812}, "sites": [["Na", "8d", 0.1509, 0.0306, 0.1536], ["Be", "8d", 0.0697, 0.0591, 0.5945], ["Si", "4c", 0.0037, 0.25, 0.9007], ["Si", "4c", 0.2541, 0.25, 0.4741], ["Si", "4c", 0.4375, 0.25, 0.1701], ["O", "4c", 0.0261, 0.25, 0.1416], ["O", "4c", 0.3066, 0.25, 0.2488], ["O", "4c", 0.3639, 0.25, 0.6232], ["O", "8d", 0.0406, 0.6092, 0.545], ["O", "8d", 0.0534, 0.1034, 0.8184], ["O", "8d", 0.1875, 0.1031, 0.498]], "relaxed_in": "r²SCAN", "starting_structure": "a calculated one from the Materials Project"}, "ground_state": {"method": "r²SCAN", "program": "our DFT code", "energy_above_hull_meV_per_atom": 5, "magnetic_order": "none"}, "notes_on_the_results": {"notes": ["The rest of the states lies in shells that aren't named, such as most elements' outer s, or in no orbital, as between the atoms. At the conduction-band bottom it is so large that the named shells are a poor description. Most metals' empty p shells aren't projected on, so their neighbours' counts and shares take in part of that weight."]}, "run_times": {"this_property": ["Our DFT code, r²SCAN single point with density of states (64 atoms, 36 k-points, 240-point k-mesh for the density of states): 2.0 min on 16 vCPUs (AMD EPYC)."]}}